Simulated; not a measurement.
{"layers_of": "NH", "formula": "HN", "series": "Only the coverage changes.", "face": "W(110)", "about": "Part of a network of reactions for the thermal atomic layer deposition of W on itself. The slab was cut from the crystal at rev-vdW-DF2's lattice (a = 3.172 Å), and is 6.7 Å thick, with its lowest 50% of atoms held. In rev-vdW-DF2's tests of this slab with Cl, CO and an adatom, a finer k-mesh than the energies' moved an energy of adsorption by up to 0.04 eV (2.1%), a wider cell (where the site was the same) by 0.010 eV (0.5%), and more held layers by 0.02 eV (0.8%), where the percentages are of those energies' mean size.", "method": "Plane-wave PAW DFT in our DFT code. rev-vdW-DF2 made the structures and vibrations, from starts that learned potentials proposed, and r²SCAN+rVV10, optB88-vdW and RPBE are single points on those structures. optB88-vdW is close kin to rev-vdW-DF2, so their agreement shows little. RPBE has no dispersion, so it binds large fragments too weakly, to the slab and to each other. A star marks what is adsorbed. Energies are electronic, with no zero-point energy unless they say so. PET-MAD ran with D3 dispersion. The slab is W64, with its lowest 32 atoms held, in a cell of 1.14 nm² by 22.5 Å, with a dipole correction. Its k-mesh is 3×3 for structures and 3×3 for energies, which are extrapolated from a Gaussian smearing of 0.2 eV. Each energy had a search for lower electronic states. rev-vdW-DF2's also tested for a magnet, and the other methods have spin only where it found one. Each layer is the lowest that was found with every copy whole and touching the slab, and with no atom of the slab over about 1.8 Å from its site. It has to repeat with the cell, so an order that doesn't fit is missed. Copies may not come within bonding distance, of about 1.25 single bonds, except by metal, Si or B atoms, or as bare P. Nothing here tests a layer against breaking up, or against a compound of the film.", "known_errors": ["Against 9 binding energies of H, O and small molecules on Ru, Rh and Ir, derived from measurements, the mean absolute error was 0.33 eV (29% of the mean size) in rev-vdW-DF2, 0.49 (43%) in r²SCAN+rVV10, 0.33 (29%) in optB88-vdW and 0.29 (25%) in RPBE. In rev-vdW-DF2, all of them were too strong. RPBE's error is mostly that of NH₃ and two alkanes, which it binds too weakly or not at all. In rev-vdW-DF2, 7 differences between them of over 0.2 eV (0.61 on average) were 25% off, and 100% had the right sign. So rev-vdW-DF2 missed our pass mark (0.2 eV and 25%, with differences under 50% off and 85% right in sign). Trends between faces are barely tested. No measured case had a halogen, a precursor or a large ligand, or was on Mo or a compound.", "Against the 7 densest layers seen in vacuum on Ru and Rh, the mean absolute error was 0.10 of a layer (17% of the mean size) in rev-vdW-DF2, 0.14 (23%) in r²SCAN+rVV10, 0.10 (17%) in optB88-vdW and 0.08 (14%) in RPBE. Ours end where one more molecule binds by under 30 kT, partly at assumed temperatures, and Cl's and Br's were 56% and 31% too dense in rev-vdW-DF2, though slow sticking may limit the measured ones. Against 2 measured falls of binding with coverage on Ru, the mean absolute error was 0.18 eV (41% of the mean size) in rev-vdW-DF2, 0.15 (34%) in r²SCAN+rVV10, 0.18 (40%) in optB88-vdW and 0.07 (16%) in RPBE. So rev-vdW-DF2 met our pass mark (20% in the layers, and 0.2 eV and 50% in the falls). No measured case was of a large ligand, or on Mo or a compound.", "For 42 random fragments and faces, a search twice as long from another seed differed by 0.010 eV a copy on average over 216 counts (4% of their mean change with coverage), and 0.24 at worst, where no atom of the slab had moved by over 0.8 Å. Where one had, it was 0.037 eV a copy on average over 69 counts (11% of their mean change with coverage), and 0.23 at worst.", "In 54 random cases with no spin in the narrower cells, VASP's r²SCAN+rVV10 gave the changes in a copy's mean energy with coverage within 0.011 eV of this program's on average (2.4% of their mean size), and 0.05 eV at worst."], "search": "At each count the learned potential PET-MAD began 64 to 112 relaxations, of ordered and random arrangements and of changes to the lowest. Another learned potential also ranked the lowest, with short anneals. DFT relaxed up to 4 of each count, and a lower one may exist.", "reaction": "NH3(g) → NH* + H2(g)", "how_to_read": "A further copy's energy is the mean for those added since the row before. Structures have z from the clean slab's highest atom. Distances between copies leave out H. Only the last listed copy vibrates, with everything else still, and it needn't be a typical one.", "clean_face_in_rev-vdW-DF2": {"sides_Å": [[10.99, 0.0], [-3.66, 10.36]], "repeats_of_its_smallest_cell": 16, "work_function_eV": 5.02, "highest_atoms_Å": "W 0.00 0.00 -2.17; W -0.92 2.59 -2.17; W -1.83 5.18 -2.17; W -2.75 7.77 -2.17; W 2.75 0.00 -2.17; W 1.83 2.59 -2.17; W 0.92 5.18 -2.17; W 0.00 7.77 -2.17; W 5.49 0.00 -2.17; W 4.58 2.59 -2.17; W 3.66 5.18 -2.17; W 2.75 7.77 -2.17; W 8.24 0.00 -2.17; W 7.32 2.59 -2.17; W 6.41 5.18 -2.17; W 5.49 7.77 -2.17; W 0.92 1.30 0.00; W 0.00 3.88 0.00; W -0.92 6.47 0.00; W -1.83 9.06 0.00; W 3.66 1.30 0.00; W 2.75 3.88 0.00; W 1.83 6.47 0.00; W 0.92 9.06 0.00; W 6.41 1.29 0.00; W 5.49 3.89 0.00; W 4.58 6.47 0.00; W 3.66 9.06 0.00; W 9.16 1.29 0.00; W 8.24 3.88 0.00; W 7.32 6.47 0.00; W 6.41 9.06 0.00"}, "layers": [{"copies": 1, "per_nm²": 0.9, "each_further_copy_eV": {"rev-vdW-DF2": -1.6, "r²SCAN+rVV10": -1.72, "optB88-vdW": -1.6, "RPBE": -1.11, "range": "0.61 eV, 40% of their mean size (0.12 eV without RPBE)", "signs": "agree"}, "in_rev-vdW-DF2": {"copies_by_their_bonds": {"N to 3 W": 1}, "bonds_to_the_slab_Å": {"N–W": "2.11"}, "mean_bader_charge_e": -0.97, "work_function_eV": 4.76, "largest_move_of_a_slab_atom_Å": 0.09, "the_last_copy's_wavenumbers_cm-1": "287 374 545 678 720 3380", "structure_Å": "N 0.44 5.52 1.28; H 0.48 5.49 2.31"}}, {"copies": 4, "per_nm²": 3.5, "each_further_copy_eV": {"rev-vdW-DF2": -1.62, "r²SCAN+rVV10": -1.72, "optB88-vdW": -1.63, "RPBE": -1.1, "range": "0.62 eV, 41% of their mean size (0.10 eV without RPBE)", "signs": "agree"}, "mean_of_all_copies_eV": {"rev-vdW-DF2": -1.62, "r²SCAN+rVV10": -1.72, "optB88-vdW": -1.62, "RPBE": -1.1}, "in_rev-vdW-DF2": {"copies_by_their_bonds": {"N to 3 W": 4}, "bonds_to_the_slab_Å": {"N–W": "2.07 to 2.17"}, "to_the_nearest_other_copy_Å": "2.81 to 5.28", "mean_bader_charge_e": -0.97, "work_function_eV": 4.01, "largest_move_of_a_slab_atom_Å": 0.14, "the_last_copy's_wavenumbers_cm-1": "233 417 538 684 740 3384", "structure_Å": "N 4.90 2.32 1.27; H 4.81 2.38 2.29; N 3.27 7.33 1.30; H 3.21 7.39 2.32; N 2.31 9.97 1.31; H 2.18 10.01 2.33; N 8.63 7.51 1.25; H 8.58 7.54 2.28"}}, {"copies": 6, "per_nm²": 5.3, "each_further_copy_eV": {"rev-vdW-DF2": -1.58, "r²SCAN+rVV10": -1.67, "optB88-vdW": -1.59, "RPBE": -1.03, "range": "0.64 eV, 44% of their mean size (0.09 eV without RPBE)", "signs": "agree"}, "mean_of_all_copies_eV": {"rev-vdW-DF2": -1.6, "r²SCAN+rVV10": -1.7, "optB88-vdW": -1.61, "RPBE": -1.08}, "in_rev-vdW-DF2": {"copies_by_their_bonds": {"N to 3 W": 6}, "bonds_to_the_slab_Å": {"N–W": "2.07 to 2.21"}, "to_the_nearest_other_copy_Å": "2.81 to 2.94", "mean_bader_charge_e": -0.97, "work_function_eV": 3.53, "largest_move_of_a_slab_atom_Å": 0.14, "the_last_copy's_wavenumbers_cm-1": "372 430 562 700 738 3363", "structure_Å": "N 9.57 2.99 1.28; H 9.66 2.92 2.30; N 4.30 2.80 1.27; H 4.39 2.74 2.29; N 3.21 5.53 1.29; H 3.34 5.49 2.30; N 2.25 8.17 1.28; H 2.34 8.10 2.30; N 7.96 7.98 1.27; H 8.05 7.92 2.29; N 10.54 0.36 1.29; H 10.66 0.31 2.30"}}, {"copies": 8, "per_nm²": 7.0, "each_further_copy_eV": {"rev-vdW-DF2": -1.33, "r²SCAN+rVV10": -1.41, "optB88-vdW": -1.34, "RPBE": -0.76, "range": "0.65 eV, 54% of their mean size (0.08 eV without RPBE)", "signs": "agree"}, "mean_of_all_copies_eV": {"rev-vdW-DF2": -1.54, "r²SCAN+rVV10": -1.63, "optB88-vdW": -1.54, "RPBE": -1.0}, "in_rev-vdW-DF2": {"copies_by_their_bonds": {"N to 3 W": 8}, "bonds_to_the_slab_Å": {"N–W": "2.04 to 2.25"}, "to_the_nearest_other_copy_Å": "2.71 to 3.02", "mean_bader_charge_e": -0.96, "work_function_eV": 3.23, "largest_move_of_a_slab_atom_Å": 0.19, "the_last_copy's_wavenumbers_cm-1": "381 456 573 703 737 3336", "structure_Å": "N 9.87 2.71 1.24; H 9.95 2.65 2.26; N 4.00 3.03 1.29; H 4.08 2.97 2.31; N 2.28 8.05 1.29; H 2.43 7.98 2.30; N 6.86 2.90 1.33; H 6.91 2.83 2.35; N -0.53 8.09 1.30; H -0.45 8.00 2.31; N 5.01 8.02 1.31; H 5.12 7.95 2.32; N 7.75 8.03 1.28; H 7.89 7.94 2.29; N 4.95 0.41 1.36; H 5.01 0.42 2.38"}}, {"copies": 10, "per_nm²": 8.8, "each_further_copy_eV": {"rev-vdW-DF2": -1.32, "r²SCAN+rVV10": -1.42, "optB88-vdW": -1.32, "RPBE": -0.83, "range": "0.59 eV, 48% of their mean size (0.10 eV without RPBE)", "signs": "agree"}, "mean_of_all_copies_eV": {"rev-vdW-DF2": -1.49, "r²SCAN+rVV10": -1.59, "optB88-vdW": -1.5, "RPBE": -0.97}, "in_rev-vdW-DF2": {"copies_by_their_bonds": {"N to 3 W": 10}, "bonds_to_the_slab_Å": {"N–W": "2.04 to 2.25"}, "to_the_nearest_other_copy_Å": "2.90 to 3.08", "mean_bader_charge_e": -0.96, "work_function_eV": 2.93, "largest_move_of_a_slab_atom_Å": 0.21, "the_last_copy's_wavenumbers_cm-1": "415 439 567 717 743 3338", "structure_Å": "N 9.48 3.01 1.34; H 9.51 2.99 2.36; N 0.32 5.60 1.36; H 0.33 5.59 2.39; N 4.47 2.67 1.25; H 4.55 2.61 2.27; N 3.24 5.49 1.36; H 3.32 5.48 2.38; N 5.06 8.06 1.36; H 5.10 7.99 2.38; N 2.16 8.19 1.34; H 2.18 8.17 2.36; N 7.64 0.42 1.36; H 7.66 0.41 2.39; N 8.13 7.85 1.25; H 8.21 7.79 2.27; N 1.40 2.88 1.36; H 1.43 2.81 2.38; N 10.57 0.31 1.36; H 10.64 0.30 2.38"}}, {"copies": 12, "per_nm²": 10.5, "each_further_copy_eV": {"rev-vdW-DF2": -1.2, "r²SCAN+rVV10": -1.13, "optB88-vdW": -1.17, "RPBE": -0.48, "range": "0.72 eV, 72% of their mean size (0.07 eV without RPBE)", "signs": "agree"}, "mean_of_all_copies_eV": {"rev-vdW-DF2": -1.44, "r²SCAN+rVV10": -1.51, "optB88-vdW": -1.44, "RPBE": -0.88}, "in_rev-vdW-DF2": {"copies_by_their_bonds": {"N to 3 W": 8, "N to 4 W": 4}, "bonds_to_the_slab_Å": {"N–W": "2.06 to 2.25"}, "to_the_nearest_other_copy_Å": "2.75", "mean_bader_charge_e": -0.96, "work_function_eV": 2.79, "largest_move_of_a_slab_atom_Å": 0.44, "the_last_copy_is_bonded": "N to 4 W", "the_last_copy's_wavenumbers_cm-1": "366 494 510 863 901 3275", "structure_Å": "N 2.48 2.25 1.35; H 2.43 2.29 2.37; N 5.23 2.25 1.35; H 5.18 2.29 2.37; N 8.21 7.79 1.12; H 8.24 7.77 2.15; N 2.72 7.79 1.12; H 2.74 7.77 2.15; N -0.26 2.25 1.35; H -0.32 2.29 2.37; N 7.98 2.25 1.35; H 7.92 2.29 2.37; N -1.47 4.87 1.40; H -1.50 4.85 2.43; N 1.27 4.87 1.40; H 1.24 4.85 2.43; N 5.47 7.79 1.12; H 5.49 7.77 2.15; N 4.02 4.87 1.40; H 3.99 4.85 2.43; N 6.77 4.87 1.40; H 6.74 4.85 2.43; N -0.03 7.79 1.12; H 0.00 7.77 2.15"}}, {"copies": 14, "per_nm²": 12.3, "each_further_copy_eV": {"rev-vdW-DF2": -0.95, "r²SCAN+rVV10": -1.09, "optB88-vdW": -0.95, "RPBE": -0.39, "range": "0.70 eV, 83% of their mean size (0.14 eV without RPBE)", "signs": "agree"}, "mean_of_all_copies_eV": {"rev-vdW-DF2": -1.37, "r²SCAN+rVV10": -1.45, "optB88-vdW": -1.37, "RPBE": -0.81}, "in_rev-vdW-DF2": {"copies_by_their_bonds": {"N to 3 W": 13, "N to 4 W": 1}, "bonds_to_the_slab_Å": {"N–W": "2.02 to 2.42"}, "to_the_nearest_other_copy_Å": "2.70 to 3.15", "mean_bader_charge_e": -0.94, "work_function_eV": 2.55, "largest_move_of_a_slab_atom_Å": 0.3, "the_last_copy_is_bonded": "N to 3 W", "the_last_copy's_wavenumbers_cm-1": "424 468 607 710 723 3342", "structure_Å": "N -0.27 9.90 1.33; H -0.33 9.94 2.36; N 2.72 7.79 1.19; H 2.70 7.80 2.22; N 8.73 7.38 1.33; H 8.67 7.38 2.36; N 1.32 4.84 1.37; H 1.24 4.84 2.39; N -1.40 4.83 1.34; H -1.46 4.90 2.36; N -3.12 9.99 1.36; H -3.18 10.04 2.39; N 4.05 4.94 1.36; H 4.00 4.94 2.38; N 6.83 4.89 1.36; H 6.77 4.92 2.38; N 2.35 2.20 1.36; H 2.29 2.24 2.39; N 5.10 2.26 1.33; H 5.08 2.32 2.36; N 5.85 7.48 1.36; H 5.83 7.53 2.38; N -0.42 2.24 1.38; H -0.47 2.28 2.41; N 7.80 2.30 1.34; H 7.72 2.34 2.36; N 8.69 -0.27 1.37; H 8.66 -0.19 2.39"}}, {"copies": 16, "per_nm²": 14.1, "each_further_copy_eV": {"rev-vdW-DF2": -0.82, "r²SCAN+rVV10": -0.91, "optB88-vdW": -0.8, "RPBE": -0.14, "range": "0.77 eV, 115% of their mean size (0.11 eV without RPBE)", "signs": "agree"}, "mean_of_all_copies_eV": {"rev-vdW-DF2": -1.3, "r²SCAN+rVV10": -1.38, "optB88-vdW": -1.3, "RPBE": -0.73}, "in_rev-vdW-DF2": {"copies_by_their_bonds": {"N to 3 W": 16}, "bonds_to_the_slab_Å": {"N–W": "2.02 to 2.11"}, "to_the_nearest_other_copy_Å": "2.75", "mean_bader_charge_e": -0.93, "work_function_eV": 2.33, "largest_move_of_a_slab_atom_Å": 0.15, "the_last_copy's_wavenumbers_cm-1": "459 482 634 744 757 3332", "structure_Å": "N 1.40 2.90 1.34; H 1.46 2.85 2.36; N 9.64 2.90 1.34; H 9.70 2.85 2.36; N 7.81 8.08 1.34; H 7.87 8.03 2.36; N 6.89 2.90 1.34; H 6.96 2.85 2.36; N 5.06 8.08 1.34; H 5.12 8.03 2.36; N 4.14 2.90 1.34; H 4.21 2.85 2.36; N 2.31 8.08 1.34; H 2.38 8.03 2.36; N -0.44 8.08 1.34; H -0.37 8.03 2.36; N 8.72 5.49 1.34; H 8.79 5.44 2.36; N 5.97 5.49 1.34; H 6.04 5.44 2.36; N 7.81 0.31 1.34; H 7.87 0.26 2.36; N 3.23 5.49 1.34; H 3.29 5.44 2.36; N 5.06 0.31 1.34; H 5.12 0.26 2.36; N 0.48 5.49 1.34; H 0.55 5.44 2.36; N 2.31 0.31 1.34; H 2.38 0.26 2.36; N 10.55 0.31 1.34; H 10.62 0.26 2.36"}}, {"copies": 17, "per_nm²": 14.9, "mean_of_all_copies_eV": {"rev-vdW-DF2": -1.04, "r²SCAN+rVV10": -1.08, "optB88-vdW": -1.05, "RPBE": -0.47}, "in_rev-vdW-DF2": {"copies_by_their_bonds": {"N to 3 W": 12, "N to 4 W": 4, "N to 1 W": 1}, "bonds_to_the_slab_Å": {"N–W": "1.87 to 2.28"}, "to_the_nearest_other_copy_Å": "2.56 to 2.75", "mean_bader_charge_e": -0.93, "work_function_eV": 3.01, "largest_move_of_a_slab_atom_Å": 1.35, "the_last_copy_is_bonded": "N to 3 W", "the_last_copy's_wavenumbers_cm-1": "483 511 635 759 767 3322", "structure_Å": "N -0.46 9.85 1.38; H -0.49 9.90 2.41; N -2.33 7.51 1.35; H -2.35 7.55 2.37; N 3.25 6.85 1.40; H 3.12 6.83 2.42; N -1.44 4.92 1.33; H -1.49 4.95 2.36; N -3.25 10.09 1.34; H -3.29 10.11 2.36; N 4.14 4.29 1.39; H 4.03 4.26 2.41; N -0.55 2.31 1.34; H -0.60 2.33 2.37; N 6.90 0.87 3.05; H 6.54 0.26 3.80; N 4.88 1.83 1.55; H 4.55 2.04 2.50; N 5.66 7.68 1.12; H 5.71 7.71 2.15; N 2.26 2.08 1.33; H 2.23 2.11 2.36; N 7.55 2.66 1.24; H 7.70 2.82 2.25; N 6.55 5.12 1.11; H 6.60 5.11 2.14; N 4.90 10.21 1.21; H 5.09 10.19 2.23; N 0.46 7.24 1.35; H 0.43 7.27 2.38; N 2.27 9.22 1.65; H 2.14 8.87 2.60; N 1.37 4.66 1.35; H 1.35 4.70 2.37"}}, {"copies": 18, "per_nm²": 15.8, "mean_of_all_copies_eV": {"rev-vdW-DF2": -0.83, "r²SCAN+rVV10": -0.87, "optB88-vdW": -0.85, "RPBE": -0.28}, "in_rev-vdW-DF2": {"copies_by_their_bonds": {"N to 3 W": 14, "N to 4 W": 2, "N to 1 W": 2}, "bonds_to_the_slab_Å": {"N–W": "1.86 to 2.57"}, "to_the_nearest_other_copy_Å": "2.49 to 2.79", "mean_bader_charge_e": -0.9, "work_function_eV": 3.62, "largest_move_of_a_slab_atom_Å": 1.37, "the_last_copy_is_bonded": "N to 1 W", "the_last_copy's_wavenumbers_cm-1": "207 328 503 670 773 3263", "structure_Å": "N 1.43 2.95 1.36; H 1.79 2.66 2.27; N 9.32 2.71 1.51; H 8.97 2.56 2.46; N 7.84 8.02 1.35; H 8.26 7.78 2.25; N 6.81 2.86 1.31; H 6.86 2.85 2.33; N 4.74 7.81 1.58; H 4.29 7.62 2.48; N 4.08 2.93 1.28; H 4.15 2.91 2.31; N 2.23 8.14 1.31; H 2.26 8.11 2.34; N -0.53 8.20 1.28; H -0.47 8.22 2.31; N 8.73 5.48 1.30; H 8.70 5.43 2.33; N 5.96 5.45 1.28; H 6.02 5.44 2.31; N 7.81 0.24 1.35; H 7.83 0.28 2.37; N 3.20 5.50 1.29; H 3.23 5.43 2.31; N 5.03 0.34 1.31; H 5.07 0.29 2.34; N 0.57 5.90 1.57; H 0.59 6.37 2.48; N 2.28 0.41 1.25; H 2.25 0.32 2.27; N 10.68 0.61 1.49; H 10.66 1.06 2.41; N 6.09 9.33 3.19; H 5.51 8.73 3.79; N -0.46 4.13 3.16; H 0.00 4.86 3.73"}}], "denser_layers": "The search stopped once further copies bound over 3.5 eV more weakly than a lone one on PET-MAD. Beyond 16 in the cell further copies bind over 3.5 eV more weakly than a lone one in rev-vdW-DF2, so those rows are forced packings. A real layer may saturate well before that, or take up more by rebuilding the face further.", "whether_the_methods_agree_on_further_copies": {"margin_eV": 0.05, "on_each_member's_sign": {"agree": 8, "disagree": 0}, "on_each_pair's_order": {"agree": 23, "disagree": 0, "too_close_to_tell": 5}}, "doubts": ["Some of these results are doubtful; see the notes after them."], "notes_on_the_results": {"doubts": ["With 17, 18 in the cell, atoms of the slab move by up to 1.4 Å, which the listed structures don't show. So those energies include a lifting of atoms or a rebuilding of the face, which wasn't searched for itself. They can lie several eV a cell above the lowest, so no further copy's energy is listed between such a row and the next."]}, "run_times": ["a search for a fragment's layers with the learned potential PET-MAD (100 atoms): 1,775 s on 16 vCPUs (AMD EPYC).", "anneals by molecular dynamics, and relaxations with a learned potential, and not DFT, 10 runs (66 to 100 atoms): 74 to 151 s each on one shared H100.", "relaxations with a learned potential, and not DFT, 10 runs (66 to 100 atoms): 1 to 3 s each on one shared H100.", "rev-vdW-DF2 relaxation of a slab in our DFT code, 35 runs (64 to 100 atoms): 69 to 694 s each on 16 vCPUs (AMD EPYC, Intel Xeon).", "rev-vdW-DF2 single point on a slab in our DFT code, with a search for lower electronic states, 12 runs (64 to 100 atoms): 35 to 1,195 s each on 16 vCPUs (AMD EPYC, Intel Xeon).", "r²SCAN+rVV10 single point on a slab in our DFT code, with a search for lower electronic states, 11 runs (64 to 100 atoms): 130 to 644 s each on 16 vCPUs (AMD EPYC, Intel Xeon).", "optB88-vdW single point on a slab in our DFT code, with a search for lower electronic states, 11 runs (64 to 100 atoms): 44 to 309 s each on 16 vCPUs (AMD EPYC, Intel Xeon).", "RPBE single point on a slab in our DFT code, with a search for lower electronic states, 11 runs (64 to 100 atoms): 34 to 133 s each on 16 vCPUs (AMD EPYC, Intel Xeon).", "rev-vdW-DF2 force constants of an adsorbate by finite differences in our DFT code, 10 runs (66 to 100 atoms): 279 to 1,163 s each on 16 vCPUs (AMD EPYC, Intel Xeon)."]}